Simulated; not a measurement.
{"formula": "Sm3IrO7", "space_group": "Pm", "property": "relaxed structure and formation energy", "method": {"name": "r²SCAN", "program": "our DFT code", "known_error": "On compounds of trivalent lanthanides with 4f in the core in our tests, it missed measured volumes by 1.5% and five formation enthalpies by 0.1 eV per atom on average. Its competing phases and elements may have used any of our builds. Put on one zero, their energies agreed within 0.13 meV per atom in nine of ten, but about one magnetic run in fifty ended in another state."}, "notes": ["The values with spin–orbit coupling rest on a further run, with no atom moved and the spins started along c. All the others leave it out.", "The hull is built from a list of measured and predicted phases of these elements, in the same method. Most of those were relaxed by a learned potential and then loosely by DFT, which in a few left the potential's cell as it was.", "A label such as Sm1 counts that element's sites, in the structure's order.", "The crystal's structure is within 0.1 Å of space group Amm2.", "The formation energy is relative to rhombohedral Sm, fcc Ir and O₂ molecules.", "Sm is calculated as trivalent, with its 4f electrons held in the core, so their moment and levels are left out. Its PAW file is pslibrary's, regenerated with an added f projector that was set by agreement with VASP.", "Holding 4f in the core leaves false steps in formation energy from one lanthanide to the next. In our tests against measurement, and relative to La₂O₃, the sesquioxides in plain r²SCAN are bound too weakly by 0.4 eV for each Pr, 0.25 for Nd and 0.1 for Sm, and too strongly by up to 0.1 for Tb to Er and 0.2 for Tm. Gd's and Lu's, with 4f in the valence, are 0.15 and 0.2 too weak on that scale. The steps are smaller in alloys. The energy above the hull mostly cancels these steps. A frozen 4f shell overstates the lanthanides' contraction. In our r²SCAN tests against measured cells, insulators' volumes were typically 2% too large with Pr or Nd and 1 to 2% too small with Dy to Tm, against 0.5% too large with Y, La or Lu. Sm's empty 4f level may really lie below the conduction band, and narrow the gap.", "Its values with spin–orbit coupling are our DFT code's without it, plus the changes that VASP finds in r²SCAN, since our DFT code can't add it with our PAW files that hold 4f electrons in the core.", "The magnetic orders were compared without spin–orbit coupling, which is strong on Ir, and can change which is lowest.", "r²SCAN can choose the wrong magnetic order, or give one to a crystal that really has none."], "caution": "Some of these results are doubtful; see the notes after them.", "values": {"formation_energy_eV_per_atom": -2.87, "energy_above_hull_meV_per_atom": 2, "band_gap_eV": 0.34, "gap_is_direct": false, "least_direct_gap_eV": 0.38, "density_g_per_cm3": 8.39, "volume_Å3_per_atom": 13.59, "magnetic_order_without_4f_moments": "antiferromagnetic", "kind_of_order_is_decided_in_this_method": true, "net_moment_without_4f_moments_μB_per_formula_unit": 0.0, "formation_energy_with_spin_orbit_eV_per_atom": -2.869, "band_gap_with_spin_orbit_eV": 0.42, "dimensions_of_bonding": 3, "is_polar": true, "nearest_neighbours_Å": {"Ir–O": 1.9, "Sm–O": 2.26}, "neighbours": {"Sm1, Sm2, Sm3 and Sm4": "7 O at 2.26 to 2.58 Å [distorted SmO₇ pentagonal bipyramid; more O from 3.32 Å]", "Sm5": "9 O (6 at 2.35 to 2.48 and 3 at 3.08 to 3.29 Å) [1 more O at 3.83 Å]", "Ir": "6 O at 1.90 to 2.01 Å [IrO₆ octahedron, angles 82 to 98°]", "O1 and O6": "2 Ir at 1.98 to 2.00 Å (137 to 138° apart) and 2 Sm at 2.50 to 2.58 Å", "O2, O3, O4 and O5": "4 Sm at 2.26 to 2.38 Å", "O7 and O8": "1 Ir at 1.90 to 1.96 Å and 3 Sm (2 at 2.37 to 2.39 and 1 at 3.08 to 3.20 Å)", "O9 and O10": "1 Ir at 1.96 to 2.01 Å and 3 Sm at 2.40 to 2.48 Å"}, "shortest_distances_of_other_pairs_Å": {"Sm–Ir": 3.36, "Sm–Sm": 3.65, "Ir–Ir": 3.68}, "lowest_mixture_of_other_formulas": [{"formula": "Sm5Ir2O12", "space_group": "C2/m", "share_of_atoms": 0.576, "formation_energy_eV_per_atom": -2.821, "structure_is_from": "Alexandria"}, {"formula": "Sm6IrO12", "space_group": "R-3", "share_of_atoms": 0.288, "formation_energy_eV_per_atom": -3.159, "structure_is_from": "Alexandria"}, {"formula": "Sm2IrO6", "space_group": "P2_12_12_1", "share_of_atoms": 0.136, "formation_energy_eV_per_atom": -2.48, "structure_is_by_analogy": true}], "energy_above_that_mixture_meV_per_atom": 2}, "structure": {"cell": {"a": 6.514, "b": 7.409, "c": 6.598, "beta": 110.17}, "sites": [["Sm", "1a", 0, 0, 0], ["Sm", "1a", 0.4374, 0, 0.5607], ["Sm", "1b", 0.0452, 0.5, 0.1458], ["Sm", "1b", 0.5935, 0.5, 0.6074], ["Sm", "2c", 0.5547, 0.2471, 0.1165], ["Ir", "2c", 0.0136, 0.2517, 0.5728], ["O", "1a", 0.1055, 0, 0.6699], ["O", "1a", 0.3648, 0, 0.1954], ["O", "1a", 0.6261, 0, 0.9198], ["O", "1b", 0.4145, 0.5, 0.239], ["O", "1b", 0.6681, 0.5, 0.9675], ["O", "1b", 0.9176, 0.5, 0.4743], ["O", "2c", 0.0591, 0.291, 0.8787], ["O", "2c", 0.3123, 0.2933, 0.6073], ["O", "2c", 0.7005, 0.2108, 0.5148], ["O", "2c", 0.9462, 0.2124, 0.2545]], "relaxed_in": "r²SCAN", "before_relaxation": {"source": "a calculated one from the Materials Project", "space_group": "Cmcm", "cell": {"a": 10.788, "b": 7.369, "c": 7.466}, "sites": [["Sm", "4a", 0, 0, 0], ["Sm", "8g", 0.2225, 0.3017, 0.25], ["Ir", "4b", 0, 0.5, 0], ["O", "4c", 0, 0.4045, 0.25], ["O", "8g", 0.1319, 0.0239, 0.25], ["O", "16h", 0.1277, 0.3131, 0.5396]]}}, "notes_on_the_results": {"notes": ["A learned potential took the relaxation's first steps, and DFT finished it. Its relaxation looked for no distortion of lower symmetry, except any that an order of spins or orbitals brings. A separate calculation of its harmonic phonons, in the same method, gave an imaginary mode. That may mean that the crystal would distort at 0 K, but in a metal or a magnet it can also be only an error of that calculation. These values are for the structure as given.", "The crystal's relaxation began in space group Cmcm with 22 atoms in the primitive cell, and didn't keep that symmetry.", "Through their 7 O, Sm1 and Sm2 each share edges with 6 Sm and 2 Ir, and corners with 3 Sm and 2 Ir. Through their 7 O, Sm3 and Sm4 each share faces with 2 Sm, edges with 4 Sm and 2 Ir, and corners with 3 Sm and 2 Ir. Through its 9 O, Sm5 shares faces with 3 Sm and 1 Ir, edges with 7 Sm and 1 Ir, and a corner with 1 Ir. Through its 6 O, Ir shares a face with 1 Sm, edges with 5 Sm, and corners with 5 Sm and 2 Ir (Ir–O–Ir 137 to 138°).", "Another structure of this formula, one built by analogy with a form of Sm₃MoO₇, in space group P2_12_12_1, lies 4 meV per atom below the crystal, which counts as a tie, and has nearly the same volume.", "Another structure of this formula, one from the Materials Project in space group Cmcm, lies 4 meV per atom above the crystal, which counts as a tie, and has nearly the same volume.", "The pattern of the opposed spins is in doubt, since the order that was lowest in rougher runs seems to lack a change of structure by which the ground state gained.", "The band gap is indirect, from a point near k = (0.5, 0.39, −0.08) to the zone-boundary point k = (0.5, 0.5, −0.5). The least direct gap lies at the zone-boundary point k = (0.5, 0.5, 0). Here k is in the reciprocal axes of the conventional cell.", "In VASP's r²SCAN, the gap with spin–orbit coupling is 0.42 eV, against 0.35 eV without it. Spin–orbit coupling changes the gap by at most a third, and on average narrows the direct gaps by under a third of the least one, so the bands are taken not to be inverted by it. Its band edges weren't searched for again with spin–orbit coupling, so its gap with that may be too wide.", "Without a U, the gap in r²SCAN of a compound with moments on an open d shell can be several times too narrow.", "By the formula's charges, its Ir has four 5d electrons, and in an octahedron spin–orbit coupling usually leaves such an ion with no moment (J = 0). So the real crystal may well have no moments on Ir, and no order of them. In our tests K₂OsBr₆ and Ba₂YIrO₆ kept their moments even with the coupling, though both are really non-magnetic (Warzanowski et al., doi:10.1103/PhysRevB.108.125120, 2023; and Hammerath et al., arXiv:1707.06027, 2017)."]}, "run_times": {"relaxation_and_ground_state": ["The learned potential PET-OMat, first guess at the structure, which DFT may not use (22 atoms): 9 s on 4 vCPUs (AMD EPYC).", "Our DFT code, r²SCAN single point, 2 runs (22 atoms): 16 s (90 k-points, light settings) and 25 s (36 k-points, spin-polarised) on 4 vCPUs (AMD EPYC).", "Our DFT code, r²SCAN single point, 22 runs (spin-polarised): from 11 s (22 atoms, 90 k-points, light settings) to 4.1 min (44 atoms, 192 k-points) on 16 vCPUs (AMD EPYC), summing to 22 min.", "Our DFT code, r²SCAN relaxation, 5 runs (spin-polarised): from 35 s (22 atoms, 128 k-points, 8 steps) to 11 min (44 atoms, 75 k-points, 13 steps) on 16 vCPUs (AMD EPYC), summing to 17 min.", "Our DFT code, r²SCAN single point with band energies, 2 runs (22 atoms, 128 k-points, spin-polarised): 74 s (bands at 96 k-points) and 86 s (bands at 196 k-points) on 16 vCPUs (AMD EPYC)."]}}